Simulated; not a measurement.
{"formula": "FeRhF6", "space_group": "R-3", "property": "relaxed structure and formation energy", "method": {"name": "r²SCAN+U (U = 2.5 eV on Fe)", "program": "dft", "known_error": "On oxides and halides with a U in our tests, it missed measured formation enthalpies by 0.03 eV per atom and volumes by 1% on average. Its competing phases and elements may have used one too. Put on one zero, their energies agreed within 0.13 meV per atom in nine of ten, but about one magnetic run in fifty ended in another state."}, "notes": ["A learned potential took the relaxation's first steps, and DFT finished it. No distortion of lower symmetry was looked for, except any that an order of spins or orbitals brings, so the crystal may be unstable against one.", "The hull is built from a list of measured and predicted phases of these elements, in the same method. Most of those were relaxed by a learned potential and then loosely by DFT, which in a few left the potential's cell as it was.", "The energies of the metals with a U, and of O₂, F₂ and Cl₂, each have a shift that is fitted to measured formation enthalpies.", "In our tests on fluorides of Cr and Co, the method favoured the metal's higher valence by about 0.2 eV per metal atom, which bears on the energy above the hull.", "The formation energy is relative to Fe's fitted energy, fcc Rh and F₂'s fitted energy.", "Our list of phases has no other structure of this formula, so none was compared.", "In our tests on five chlorides and bromides, the gap in r²SCAN with a U was up to 1.5 eV too narrow. We have tested no fluoride, whose gap may be several eV too narrow.", "r²SCAN+U can choose the wrong magnetic order, or give one to a crystal that really has none."], "values": {"formation_energy_eV_per_atom": -2.211, "energy_above_hull_meV_per_atom": 22, "band_gap_eV": 1.51, "gap_is_direct": false, "least_direct_gap_eV": 1.63, "density_g_per_cm3": 4.68, "volume_Å3_per_atom": 12.11, "magnetic_order": "ferromagnetic", "kind_of_order_is_decided_in_this_method": true, "net_moment_μB_per_formula_unit": 5.0, "dimensions_of_bonding": 3, "is_polar": false, "nearest_neighbours_Å": {"Fe–F": 1.94, "Rh–F": 1.98}, "neighbours": {"Fe": "6 F at 1.94 Å [FeF₆ octahedron]", "Rh": "6 F at 1.98 Å [RhF₆ octahedron]", "F": "1 Fe at 1.94 Å and 1 Rh at 1.98 Å (Fe–F–Rh 138°)"}, "shortest_distances_of_other_pairs_Å": {"Fe–Rh": 3.66}, "lowest_mixture_of_other_formulas": [{"formula": "FeF3", "space_group": "R-3c", "share_of_atoms": 0.5, "formation_energy_eV_per_atom": -2.638, "structure_is_from": "the Materials Project"}, {"formula": "RhF3", "space_group": "R-3c", "share_of_atoms": 0.5, "formation_energy_eV_per_atom": -1.827, "structure_is_from": "the Materials Project"}], "energy_above_that_mixture_meV_per_atom": 22}, "structure": {"cell": {"a": 4.967, "c": 13.601}, "sites": [["Fe", "3a", 0, 0, 0], ["Rh", "3b", 0, 0, 0.5], ["F", "18f", 0.0028, 0.3598, 0.7489]], "relaxed_in": "r²SCAN+U (U = 2.5 eV on Fe)", "before_relaxation": {"source": "a calculated one from the Alexandria database", "space_group": "R-3", "cell": {"a": 5.089, "c": 13.734}, "sites": [["Fe", "3a", 0, 0, 0], ["Rh", "3b", 0, 0, 0.5], ["F", "18f", 0.0033, 0.3677, 0.7487]]}}, "notes_on_the_results": {"notes": ["Through its 6 F, Fe shares corners with 6 Rh. Through its 6 F, Rh shares corners with 6 Fe.", "The relaxed crystal is itself among the listed phases, one built by analogy with a form of NiRhF₆.", "Occupations of the d shells' natural orbitals, out of 1 for each spin, with U = 2.5 eV on Fe: Fe, majority 0.99 × 5 and minority 0.20 × 2, 0.10, 0.08 × 2.", "The band gap runs from the top of the valence bands at the zone-boundary point k = (0, 0.5, 1) in the majority spin to the bottom of the conduction bands at Γ in the other. The least direct gap within one spin lies at a point near k = (0.01, 0.35, 0.7). Here k is in the reciprocal axes of the conventional cell."]}, "run_times": {"relaxation_and_ground_state": ["The learned potential PET-OMat, first guess at the structure, which DFT may not use (8 atoms): 12 s on 4 vCPUs (AMD EPYC).", "r²SCAN+U single point, 9 runs: from 5 s (8 atoms, 98 k-points, light settings) to 21 s (8 atoms, 8×8×8 k-mesh, spin-polarised) on 4 vCPUs (AMD EPYC), summing to 98 s.", "r²SCAN+U single point, 5 runs (spin-polarised): from 8 s (16 atoms, 64 k-points, light settings) to 51 s (32 atoms, 128 k-points) on 16 vCPUs (AMD EPYC), summing to 1.9 min.", "r²SCAN+U relaxation (8 atoms, 98 k-points, spin-polarised, 6 steps): 13 s on 4 vCPUs (AMD EPYC).", "r²SCAN+U single point with band energies, 3 runs (8 atoms, 8×8×8 k-mesh, spin-polarised): from 8 s (bands at 99 k-points) to 13 s (bands at 139 k-points) on 16 vCPUs (AMD EPYC), summing to 29 s.", "Together these used 47 vCPU-minutes."]}}